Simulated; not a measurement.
{"formula": "K4NaNp3O8", "space_group": "R-3m", "property": "relaxed structure and formation energy", "method": {"name": "r²SCAN+U (U = 1 eV on Np)", "program": "dft", "known_error": "On 18 oxides and halides of Np and Pu in our tests, each left out of the fit of its elements' energies, it missed measured formation enthalpies by 0.04 eV per atom on average, but, partly against estimated enthalpies, it put some halides 0.05 to 0.27 too low."}, "notes": ["A learned potential took the relaxation's first steps, and DFT finished it. No distortion of lower symmetry was looked for, except any that an order of spins or orbitals brings, so the crystal may be unstable against one.", "The values with spin–orbit coupling rest on a further run, with no atom moved and the spins started along c. All the others leave it out.", "The hull is built from a list of measured and predicted phases of these elements, in the same method. Most of those were relaxed by a learned potential and then loosely by DFT, which in a few left the potential's cell as it was.", "The energies of the metals with a U, and of O₂, F₂ and Cl₂, each have a shift that is fitted to measured formation enthalpies.", "A label such as K1 counts that element's sites, in the structure's order.", "The formation energy is relative to bcc K, bcc Na, Np's fitted energy and O₂'s fitted energy.", "Our list of phases has no other structure of this formula, so none was compared.", "The moments on neptunium are the spins alone, without the orbital moment, which opposes the spin and is usually as large or larger. The real moments on neptunium, and their order, may be quite different, or they may vanish.", "Neptunium has no stable isotope, so this crystal is radioactive.", "Its two gaps alone don't show whether spin–orbit coupling has inverted the bands.", "The formation energy isn't corrected for spin–orbit coupling.", "r²SCAN+U can choose the wrong magnetic order, or give one to a crystal that really has none."], "caution": "Some of these results are doubtful; see the notes after them.", "values": {"formation_energy_eV_per_atom": -2.642, "energy_above_hull_meV_per_atom": 41, "band_gap_eV": 0.0, "states_at_fermi_level_per_eV_per_atom": 0.13, "unenhanced_sommerfeld_coefficient_mJ_per_K2_per_mol_of_atoms": 0.31, "density_g_per_cm3": 6.28, "volume_Å3_per_atom": 16.84, "magnetic_order": "ferromagnetic", "kind_of_order_is_decided_in_this_method": false, "net_moment_μB_per_formula_unit": 10.0, "band_gap_with_spin_orbit_eV": 0.1, "dimensions_of_bonding": 3, "is_polar": false, "nearest_neighbours_Å": {"Np–O": 2.29, "Na–O": 2.5, "K–O": 2.7}, "neighbours": {"K1": "6 O at 2.70 Å", "K2": "6 O (2 at 2.77 and 4 at 2.88 Å) [KO₆ octahedron, angles 78 to 102°]", "Na": "6 O at 2.50 Å [NaO₆ octahedron, angles 80 to 100°]", "Np": "6 O (4 at 2.29 and 2 at 2.39 Å) [NpO₆ octahedron, angles 81 to 99°]", "O1": "3 Np at 2.39 Å and 3 K at 2.77 Å", "O2": "2 Np at 2.29 Å, 1 Na at 2.50 Å and 3 K (1 at 2.70 and 2 at 2.88 Å)"}, "shortest_distances_of_other_pairs_Å": {"K–K": 3.54, "Na–Np": 3.54, "Np–Np": 3.54, "K–Na": 3.71, "K–Np": 3.71}, "lowest_mixture_of_other_formulas": [{"formula": "K3NaNp2O6", "space_group": "C2/c", "share_of_atoms": 0.75, "formation_energy_eV_per_atom": -2.661, "structure_is_by_analogy": true}, {"formula": "Np5O9", "space_group": "P-1", "share_of_atoms": 0.146, "formation_energy_eV_per_atom": -3.579, "structure_is_by_analogy": true}, {"formula": "K2NpO3", "space_group": "C2/c", "share_of_atoms": 0.062, "formation_energy_eV_per_atom": -2.644, "structure_is_by_analogy": true}, {"formula": "K", "share_of_atoms": 0.042}], "energy_above_that_mixture_meV_per_atom": 41}, "structure": {"cell": {"a": 7.088, "c": 18.58}, "sites": [["K", "3a", 0, 0, 0], ["K", "9e", 0.5, 0, 0], ["Na", "3b", 0, 0, 0.5], ["Np", "9d", 0.5, 0, 0.5], ["O", "6c", 0, 0, 0.2328], ["O", "18h", 0.1534, 0.8466, 0.104]], "relaxed_in": "r²SCAN+U (U = 1 eV on Np)", "before_relaxation": {"source": "a calculated one from the Alexandria database", "space_group": "R-3m", "cell": {"a": 7.072, "c": 18.746}, "sites": [["K", "3a", 0, 0, 0], ["K", "9e", 0.5, 0, 0], ["Na", "3b", 0, 0, 0.5], ["Np", "9d", 0.5, 0, 0.5], ["O", "6c", 0, 0, 0.2319], ["O", "18h", 0.1517, 0.8483, 0.1053]]}}, "notes_on_the_results": {"notes": ["The states at the Fermi level are averaged over about 0.1 eV. Its bands overlap so little that this average may be what gives it most of them, so they and the Sommerfeld coefficient are only rough.", "Through its 6 O, Na shares edges with 6 Np. Through its 6 O, Np shares edges with 2 Na and 4 Np. That count leaves out K.", "The magnetic order is undecided, since the lowest states are too close to rank with confidence.", "Occupations of the f shells' natural orbitals, out of 1 for each spin, with U = 1 eV on Np: Np, majority 1.00, 0.99, 0.98, 0.41, 0.11 × 2, 0.02 and minority 0.09 × 2, 0.06, 0.03, 0.02 × 2, 0.00. These 5f orbitals are found without spin–orbit coupling, which would mix them, so the real states are combinations of them.", "The electrons with a U may settle in several states, and this is the lowest that a search found in this cell.", "Any gap is under 0.05 eV, as the valence and conduction bands touch or nearly do. They are at most 0.01 eV apart.", "The crystal comes out as a metal with its U, which suits insulators: a U favours moments, and an order of charges or orbitals that would open a gap can be missed."]}, "run_times": {"relaxation_and_ground_state": ["The learned potential PET-OMat, first guess at the structure, which DFT may not use (16 atoms): 7 s on 4 vCPUs (AMD EPYC).", "r²SCAN+U single point, 6 runs (16 atoms): from 19 s (4×4×4 k-mesh, light settings) to 1.9 min (50 k-points, spin-polarised) on 4 vCPUs (Intel Xeon), summing to 5.7 min.", "r²SCAN+U single point, 9 runs (spin-polarised): from 22 s (32 atoms, 32 k-points, light settings) to 8.2 min (16 atoms, 1,024 k-points) on 16 vCPUs (Intel Xeon), summing to 20 min.", "r²SCAN+U single point (32 atoms, 512 k-points, spin-polarised): 12 min on 32 vCPUs (Intel Xeon).", "r²SCAN+U search for the lowest filling of the orbitals, 2 runs (16 atoms, spin-polarised, light settings): 33 s (2×2×2 k-mesh) and 3.7 min (16 k-points) on 4 vCPUs (Intel Xeon).", "r²SCAN+U relaxation, 4 runs (spin-polarised): from 91 s (16 atoms, 108 k-points, 7 steps) to 14 min (32 atoms, 81 k-points, 8 steps) on 16 vCPUs (Intel Xeon), summing to 25 min.", "r²SCAN+U single point with band energies, 4 runs (16 atoms, 1,024 k-points, spin-polarised): from 2.5 min (bands at 24 k-points) to 3.3 min (bands at 95 k-points) on 16 vCPUs (Intel Xeon), summing to 11 min.", "r²SCAN+U single point with density of states (16 atoms, 4×4×4 k-mesh, 8×8×8 k-mesh for the density of states, spin-polarised): 36 s on 16 vCPUs (Intel Xeon).", "r²SCAN+U+SOC single point with density of states (16 atoms, 4×4×4 k-mesh, 8×8×8 k-mesh for the density of states): 4.9 min on 16 vCPUs (Intel Xeon).", "r²SCAN+U+SOC single point with band energies, 2 runs (16 atoms, 4×4×4 k-mesh): 2.1 min (bands at 11 k-points) and 6.6 min (with a search for the band edges over many further k-points) on 16 vCPUs (Intel Xeon).", "Together these used 26 vCPU-hours."]}}